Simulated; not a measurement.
{"formula": "CdGeAs2", "space_group": "I-42d", "property": "surface energy and band edges", "of": {"face": "(1 0 1)", "terminations": ["As, with Cd at 0.66 Å beneath it as cut", "Cd, with As at 0.81 Å beneath it as cut"]}, "method": {"name": "r²SCAN+rVV10 on a slab", "program": "dft"}, "notes": ["The cut breaks 7.9 Cd–As (2.63 Å) and 2.6 Ge–As (2.44 Å) bonds per nm², for the two new faces together.", "The slab's two sides differ, so its energy and stress are their means, and any pair of numbers is in the order of the terminations.", "The slab is bare and stoichiometric. A learned potential (PET-OMat) chose its cut."], "caution": "Some of these results are doubtful; see the notes after them.", "structure": {"cell": {"a": 5.956, "c": 11.243}, "sites": [["Cd", "4a", 0, 0, 0], ["Ge", "4b", 0, 0, 0.5], ["As", "8d", 0.2784, 0.25, 0.125]], "relaxed_in": "r²SCAN+rVV10", "starting_structure": "a calculated one from the Materials Project", "slab": {"atoms": 32, "thickness_A": 21.1, "surface_cell": {"a": 5.96, "b": 7.02, "gamma": 115.1}}}, "values": {"mean_surface_energy_J_per_m2": null, "ionisation_energy_eV": null, "electron_affinity_eV": null}, "ground_state": {"method": "r²SCAN+rVV10", "program": "dft", "energy_above_hull_meV_per_atom": 0, "magnetic_order": "none"}, "notes_on_the_results": {"notes": ["As cut, the slab seems to have an electric field inside, from a polar cut or from charge that passes between its sides, and it wasn't relaxed. Another termination of this face needn't have one. Such a field tilts a slab's levels, and makes its energy depend on its thickness. So its figures are unreliable, and none is given as a value.", "The remaining notes are on the crystal's structure and ground state.", "In r²SCAN+rVV10, a gap as narrow as this crystal's is often half the real one, or less."], "on_the_method": {"known_error": "None applies, since it gives no value."}}, "run_times": {"this_property": ["The learned potential PET-OMat, first guess at the structure, which DFT may not use (8 atoms): 10 s on 4 vCPUs (AMD EPYC).", "The learned potential PET-OMat, screening and relaxations of candidate slabs, 3 runs (at most 128 atoms): from 58 s (1 face) to 4.1 min (13 faces) on 16 vCPUs, summing to 6.8 min.", "r²SCAN+rVV10 relaxation in a fixed cell, 7 runs (cell with vacuum): from 3.1 min (24 atoms, 16 k-points, 5 steps) to 57 min (48 atoms, 12 k-points, 25 steps) on 16 vCPUs, summing to 2.5 h.", "r²SCAN+rVV10 single point, 18 runs: from 49 s (16 atoms, 90 k-points) to 9.0 min (64 atoms, 16 k-points, cell with vacuum) on 16 vCPUs, summing to 53 min.", "r²SCAN+rVV10 single point, 5 runs: from 24 s (8 atoms, 128 k-points) to 83 s (24 atoms, 9 k-points, cell with vacuum) on 4 vCPUs (AMD EPYC), summing to 4.7 min.", "r²SCAN+rVV10 single point, 2 runs (64 atoms, cell with vacuum): 17 min (40 k-points) and 17 min (49 k-points) on 32 vCPUs.", "r²SCAN+rVV10 single point with band energies, 3 runs (cell with vacuum): from 3.0 min (40 atoms, 16 k-points, bands at 20 k-points) to 13 min (64 atoms, 12 k-points, bands at 17 k-points) on 16 vCPUs (AMD EPYC), summing to 24 min.", "r²SCAN+rVV10 single point with band energies, 2 runs (8 atoms, bands at 1 k-point): 31 s (75 k-points) and 33 s (5×5×5 k-mesh) on 4 vCPUs (AMD EPYC).", "HSE06 single point, 2 runs: 37 s (8 atoms, 75 k-points) and 3.8 min (24 atoms, 9 k-points, cell with vacuum) on 16 vCPUs (AMD EPYC).", "HSE06 single point, 2 runs (48 atoms, 6 k-points, cell with vacuum): 21 to 54 min each on 32 vCPUs (AMD EPYC).", "HSE06 single point with band energies (8 atoms, 75 k-points, bands at 3 k-points): 52 s on 16 vCPUs (AMD EPYC).", "Together these used 123 vCPU-hours.", "These runs were for 6 cuts of its faces together."]}}